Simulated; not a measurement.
{"property": "hyperfine couplings of a paramagnetic defect, as ESR and ENDOR would see them", "host": "β-Si₃N₄", "formula": "Si3N4", "defect": "P on a site of Si next to an interstitial O", "symbol": "P_Si–O_i", "charge": 0, "spin_S": "1/2", "method": "Every coupling is calculated by DFT, and not measured, in the plane-wave PAW program VASP 6.6.1 (a patched build), with the tensors as in Szász, Hornos, Marsman and Gali (Phys. Rev. B 88, 075202). Each is under its method's name: the screened hybrid HSE06; DD-PBE0, an unscreened hybrid with a share of 1/ε∞ = 0.248 of exact exchange (with ε∞ from r²SCAN in our DFT code); the meta-GGA r²SCAN; or the GGA PBEsol. With less exact exchange a trapped carrier tends to spread further. The cell has 168 sites, on r²SCAN's lattice from our DFT code, with the Γ point alone, a cutoff of 400 eV and the PAW files N, O, P_GW and Si_GW. The starting structure and the spin came from an earlier search over sites, shapes and spins, in r²SCAN and HSE06 in our DFT code. HSE06 relaxed it at that spin, aiming at forces under 0.05 eV/Å. Each method was then made self-consistent at that one structure and spin, from HSE06's orbitals. The contact term includes VASP's perturbative term for the core's polarisation at N and O, which VASP finds with a GGA's potential in every method. It leaves out the frozen core's polarisation at P and Si. The calculation is scalar-relativistic, with no spin–orbit coupling, and so has no g shift and no orbital term. It has no vibrations either. Nuclear spins, moments and abundances are from EasySpin's table, after Stone (IAEA INDC(NDS)-0658 and 0650).", "lab_check": "For nuclei other than transition-metal guests' own, the method passed its check against 73 measured couplings of 45 centres: HSE06's median error in a coupling's size was 7%, with 65 within 30%. DD-PBE0's was 7%, r²SCAN's 10% and PBEsol's 19%. HSE06's median error in 16 measured quadrupole couplings' sizes was 8%, and 58 of 71 centres had the point group of their source's model. Signs weren't checked, and many of the measured values were read from abstracts or from others' tables. Another 8 measured centres have no finished calculation.", "known_error": "In tests in HSE06 on a few centres, the largest coupling of the atom with the most spin changed by up to 7% in a cell twice as large (5 centres, in SiC, AlN, Si₃N₄ and HfO₂), by up to 3% with a higher cutoff and finer grids (9 centres), and by under 1% when relaxed further (10). In the first two of those tests, weaker couplings changed by up to 11% and 6%. All of those were at the Γ point. For five more centres in smaller cells of InGaZnO₄, In₂O₃ and ZnO, three of them at a mean-value point, the higher cutoff and finer grids changed none by over 4%. In narrower gaps the spin reaches further, and the errors are larger: for Se⁺ in Si, in PBEsol, 512 sites on a mesh changed the nearest Si's coupling by about 20%, and a weaker one by over a factor of two. Each PAW file was tested on a few small radicals or free ions, against all-electron X2C in PySCF in the same functional, with the coupling's operator by our own code. Each isotope below has VASP's error in a for the worst test with s-like spin, and for the worst with pure p or d spin, whose a comes from polarisation alone, where there was such a test. Those errors are percentages of the all-electron HSE06 value, and a positive one lies on the side away from zero. With p or d spin, much of r²SCAN's and PBEsol's difference from HSE06 in a is this error in the core's treatment, so b and the atoms' spins compare the functionals more fairly. The field gradients weren't tested in that way. Quadrupole couplings of B, Zn, Ga, Ge and In may be somewhat off. Searching 61 defects again, with three times the random moves, found a lower state at 7 of their 183 stable charges (4%).", "definitions": "Couplings are for H = S·A·I, with the state's whole spin S, and include the sign of the isotope's magnetic moment. The isotropic part a is the contact term. The axial part b is half of the dipolar principal value of largest size, so an axial tensor has a + 2b along its axis and a − b across it. At g = 2, 28.0 MHz splits a line by 1 mT. Vzz is the electric field gradient's principal value of largest size, and η is |Vxx − Vyy|/|Vzz|. In the methods other than HSE06, b and Vzz are from the principal values whose axes lie nearest to HSE06's. An atom's spin is the net spin, in electrons, of all the space that is nearer to it than to any other atom, so a vacancy's is shared among its neighbours. The parts by angular momentum are those within its PAW sphere, which misses much of a diffuse orbital and can take in some of a neighbour's. Places are in Å from the defect's middle. They and the axes are in the Cartesian frame of the primitive cell below. A small v is a vacancy.", "notes": ["A list of an atom's neighbours stops at twelve, so more can lie within its range of lengths."], "structure_in_HSE06": {"in_words": "One O lies between the sites, with 1 P at 1.49 Å, 9 N at 2.49 to 2.90 Å and 2 Si at 2.63 to 2.72 Å. One P lies between the sites, with 1 O at 1.49 Å and 3 N at 1.66 to 1.69 Å. A 4-fold site of Si is empty, 2.66 Å from the O and 1.18 Å from the P. Those two atoms are 1.49 Å apart.", "atoms_as_element_x_y_z_spin": ["O -1.24 0.62 0.00 0.00", "P 0.10 -0.04 0.00 0.00", "N -0.24 -1.67 0.00 0.00", "N 0.95 0.42 -1.38 0.00", "N 0.95 0.42 1.38 0.00", "N 2.61 -1.68 0.00 0.79"]}, "spin_on_all_atoms_by_element": {"HSE06": {"N": 0.98, "O": 0.0, "P": 0.0, "Si": 0.02}, "DD-PBE0": {"N": 0.98, "O": 0.0, "P": 0.0, "Si": 0.02}, "r²SCAN": {"N": 0.99, "O": 0.0, "P": 0.0, "Si": 0.01}, "PBEsol": {"N": 0.97, "O": 0.0, "P": 0.0, "Si": 0.03}}, "isotopes": {"³¹P": {"I": "1/2", "γ/2π_MHz/T": 17.251, "natural_abundance_percent": 100.0, "tests_on_radicals": {"with s-like spin": {"all_electron_a_in_HSE06_MHz": 1159, "VASP's_error_percent": {"HSE06": 2, "r²SCAN": -4, "PBEsol": 3}}, "with pure p spin": {"all_electron_a_in_HSE06_MHz": 131, "VASP's_error_percent": {"HSE06": 14, "r²SCAN": -21, "PBEsol": 31}}, "VASP's_error_in_b_in_HSE06_percent": -1}}, "¹⁷O": {"I": "5/2", "γ/2π_MHz/T": -5.774, "Q_barn": -0.0256, "natural_abundance_percent": 0.038, "tests_on_radicals": {"with s-like spin": {"all_electron_a_in_HSE06_MHz": -275, "VASP's_error_percent": {"HSE06": 3, "r²SCAN": 15, "PBEsol": 6}}, "with pure p spin": {"all_electron_a_in_HSE06_MHz": -58.8, "VASP's_error_percent": {"HSE06": 5, "r²SCAN": 69, "PBEsol": 19}}, "VASP's_error_in_b_in_HSE06_percent": 2}}, "¹⁴N": {"I": "1", "γ/2π_MHz/T": 3.078, "Q_barn": 0.02044, "natural_abundance_percent": 99.632, "tests_on_radicals": {"with s-like spin": {"all_electron_a_in_HSE06_MHz": 127, "VASP's_error_percent": {"HSE06": 2, "r²SCAN": 13, "PBEsol": 5}}, "with pure p spin": {"all_electron_a_in_HSE06_MHz": 26.2, "VASP's_error_percent": {"HSE06": 6, "r²SCAN": 67, "PBEsol": 22}}, "VASP's_error_in_b_in_HSE06_percent": 3}}, "²⁹Si": {"I": "1/2", "γ/2π_MHz/T": -8.465, "natural_abundance_percent": 4.6832, "tests_on_radicals": {"with s-like spin": {"all_electron_a_in_HSE06_MHz": -416, "VASP's_error_percent": {"HSE06": 1, "r²SCAN": -5, "PBEsol": 2}}, "with pure p spin": {"all_electron_a_in_HSE06_MHz": -145, "VASP's_error_percent": {"HSE06": 3, "r²SCAN": -15, "PBEsol": 8}}, "VASP's_error_in_b_in_HSE06_percent": -1}}}, "about_the_shells": "No symmetry was imposed on the runs. The approximate point group has those of the crystal's operations that keep the nearby atoms within 0.07 Å (0.2 Å in a flexible network, if its bonds match), and the main spins and their couplings within 15%, in HSE06 or on a mesh if one was run. Spins and tensors are averaged over it, since the supercell and its k-point often have less symmetry than the defect. Where they split like nuclei by more than that, the group found is too low. A shell is the nuclei of one element that lie about as far from the defect's middle and whose principal values match within about 5% of the largest, by symmetry or by chance. Its values are their mean, and its place, neighbours and axis are those of one of them. Only the defect's own atoms, those with the most spin and the most strongly coupled are given, and none that lies nearly as close to the defect's image in the next cell. The values are for one frozen structure, whose spin can be gathered on fewer atoms than ESR finds. A real centre that hops or tunnels between like distortions shows their average, and one on another of the host's sites may differ.", "approximate_point_group": "Cs", "shells": [{"nucleus": "³¹P", "count": 1, "role": "the defect's own", "place_Å": "0.10 -0.04 0.00", "from_the_nearest_atom_with_the_most_spin_Å": 3.0, "neighbours": "1 O at 1.49 Å and 3 N at 1.66 to 1.69 Å", "spin_on_each_atom": {"HSE06": -0.001, "DD-PBE0": -0.001, "r²SCAN": -0.001, "PBEsol": -0.001}, "isotropic_a_MHz": {"HSE06": -0.92, "DD-PBE0": -1.03, "r²SCAN": -1.09, "PBEsol": -1.0}, "axial_b_MHz": {"HSE06": 0.87, "DD-PBE0": 0.87, "r²SCAN": 0.85, "PBEsol": 0.73}, "principal_values_in_HSE06_MHz": [-1.98, -1.6, 0.81], "axis_of_b_in_HSE06": "0.83 -0.55 0.00"}, {"nucleus": "¹⁷O", "count": 1, "role": "the defect's own", "place_Å": "-1.24 0.62 0.00", "from_the_nearest_atom_with_the_most_spin_Å": 4.48, "neighbours": "1 P at 1.49 Å", "spin_on_each_atom": {"HSE06": 0.0, "DD-PBE0": 0.0, "r²SCAN": 0.0, "PBEsol": 0.0}, "isotropic_a_MHz": {"HSE06": 0.01, "DD-PBE0": 0.03, "r²SCAN": 0.02, "PBEsol": 0.04}, "core's_part_of_a_in_HSE06_MHz": 0.0, "axial_b_MHz": {"HSE06": -0.1, "DD-PBE0": -0.1, "r²SCAN": -0.09, "PBEsol": -0.05}, "principal_values_in_HSE06_MHz": [-0.19, 0.13, 0.07], "axis_of_b_in_HSE06": "0.83 -0.56 0.00", "quadrupole_coupling_eQVzz/h_MHz": {"HSE06": -4.77, "DD-PBE0": -4.78, "r²SCAN": -4.66, "PBEsol": -4.38}, "η_in_HSE06": 0.24}, {"nucleus": "¹⁴N", "count": 1, "role": "the one with the most spin in HSE06", "place_Å": "2.61 -1.68 0.00", "neighbours": "2 Si at 1.72 Å", "spin_on_each_atom": {"HSE06": 0.788, "DD-PBE0": 0.789, "r²SCAN": 0.759, "PBEsol": 0.66}, "spin_in_its_sphere_in_HSE06": {"s": 0.018, "p": 0.511}, "isotropic_a_MHz": {"HSE06": 23.8, "DD-PBE0": 23.5, "r²SCAN": 46.6, "PBEsol": 16.7}, "core's_part_of_a_in_HSE06_MHz": -36.9, "axial_b_MHz": {"HSE06": 37.4, "DD-PBE0": 37.5, "r²SCAN": 36.8, "PBEsol": 31.2}, "principal_values_in_HSE06_MHz": [98.7, -13.8, -13.3], "axis_of_b_in_HSE06": "0.00 0.00 1.00", "quadrupole_coupling_eQVzz/h_MHz": {"HSE06": 5.25, "DD-PBE0": 5.26, "r²SCAN": 5.01, "PBEsol": 4.3}, "η_in_HSE06": 0.67}, {"nucleus": "²⁹Si", "count": 2, "place_Å": "4.15 -0.92 0.00", "from_the_nearest_atom_with_the_most_spin_Å": 1.72, "neighbours": "4 N at 1.72 to 1.73 Å", "spin_on_each_atom": {"HSE06": 0.01, "DD-PBE0": 0.01, "r²SCAN": 0.006, "PBEsol": 0.011}, "spin_in_its_sphere_in_HSE06": {"s": -0.004, "p": -0.006, "d": 0.009}, "isotropic_a_MHz": {"HSE06": 32.2, "DD-PBE0": 32.1, "r²SCAN": 32.5, "PBEsol": 25.4}, "axial_b_MHz": {"HSE06": 0.67, "DD-PBE0": 0.67, "r²SCAN": 0.62, "PBEsol": 0.77}, "principal_values_in_HSE06_MHz": [33.6, 32.1, 31.0]}, {"nucleus": "¹⁴N", "count": 2, "place_Å": "2.51 -1.60 -2.79", "from_the_nearest_atom_with_the_most_spin_Å": 2.8, "neighbours": "3 Si at 1.74 to 1.75 Å", "spin_on_each_atom": {"HSE06": 0.063, "DD-PBE0": 0.062, "r²SCAN": 0.071, "PBEsol": 0.088}, "spin_in_its_sphere_in_HSE06": {"s": 0.003, "p": 0.045}, "isotropic_a_MHz": {"HSE06": 5.87, "DD-PBE0": 5.82, "r²SCAN": 7.48, "PBEsol": 4.66}, "core's_part_of_a_in_HSE06_MHz": -3.48, "axial_b_MHz": {"HSE06": 3.69, "DD-PBE0": 3.67, "r²SCAN": 4.19, "PBEsol": 4.74}, "principal_values_in_HSE06_MHz": [13.2, 2.18, 2.18], "axis_of_b_in_HSE06": "0.03 -0.03 1.00", "quadrupole_coupling_eQVzz/h_MHz": {"HSE06": -1.88, "DD-PBE0": -1.89, "r²SCAN": -1.79, "PBEsol": -1.53}, "η_in_HSE06": 0.12}, {"nucleus": "¹⁴N", "count": 2, "place_Å": "4.98 -1.37 -1.46", "from_the_nearest_atom_with_the_most_spin_Å": 2.8, "neighbours": "3 Si at 1.73 Å", "spin_on_each_atom": {"HSE06": 0.016, "DD-PBE0": 0.016, "r²SCAN": 0.018, "PBEsol": 0.02}, "spin_in_its_sphere_in_HSE06": {"s": 0.001, "p": 0.012}, "isotropic_a_MHz": {"HSE06": 1.43, "DD-PBE0": 1.44, "r²SCAN": 1.6, "PBEsol": 0.73}, "core's_part_of_a_in_HSE06_MHz": -0.9, "axial_b_MHz": {"HSE06": 1.12, "DD-PBE0": 1.12, "r²SCAN": 1.22, "PBEsol": 1.28}, "principal_values_in_HSE06_MHz": [3.67, 0.31, 0.29], "axis_of_b_in_HSE06": "0.75 0.34 -0.57", "quadrupole_coupling_eQVzz/h_MHz": {"HSE06": -2.33, "DD-PBE0": -2.33, "r²SCAN": -2.24, "PBEsol": -2.14}, "η_in_HSE06": 0.09}, {"nucleus": "²⁹Si", "count": 2, "place_Å": "4.12 -0.93 -2.89", "from_the_nearest_atom_with_the_most_spin_Å": 3.35, "neighbours": "4 N at 1.73 to 1.74 Å", "spin_on_each_atom": {"HSE06": 0.0, "DD-PBE0": 0.0, "r²SCAN": 0.0, "PBEsol": 0.002}, "spin_in_its_sphere_in_HSE06": {"d": 0.001}, "isotropic_a_MHz": {"HSE06": 2.46, "DD-PBE0": 2.44, "r²SCAN": 2.98, "PBEsol": 3.1}, "axial_b_MHz": {"HSE06": -0.6, "DD-PBE0": -0.6, "r²SCAN": -0.62, "PBEsol": -0.56}, "principal_values_in_HSE06_MHz": [3.11, 2.99, 1.26], "axis_of_b_in_HSE06": "-0.44 -0.33 0.83"}, {"nucleus": "²⁹Si", "count": 2, "place_Å": "2.31 -3.34 2.88", "from_the_nearest_atom_with_the_most_spin_Å": 3.34, "neighbours": "4 N at 1.73 to 1.75 Å", "spin_on_each_atom": {"HSE06": 0.0, "DD-PBE0": 0.0, "r²SCAN": 0.0, "PBEsol": 0.001}, "isotropic_a_MHz": {"HSE06": 2.31, "DD-PBE0": 2.29, "r²SCAN": 2.76, "PBEsol": 2.98}, "axial_b_MHz": {"HSE06": -0.52, "DD-PBE0": -0.52, "r²SCAN": -0.53, "PBEsol": -0.48}, "principal_values_in_HSE06_MHz": [2.86, 2.78, 1.27], "axis_of_b_in_HSE06": "0.00 -0.52 0.86"}], "agreement_between_methods": {"about": "Each is against HSE06. The overlap is 1 − Σ|s − s′|/Σ(|s| + |s′|) over all atoms, and is 1 where their spins are the same. The counts and the mean are over the shells above that have a principal value of 5 MHz or more in HSE06, and the mean is of the changes' sizes, in the principal value whose axis lies nearest to that of HSE06's largest. DD-PBE0 has nearly HSE06's share of exact exchange in this host, so their agreement is little test.", "DD-PBE0": {"overlap_of_the_atoms'_spins": 1.0, "shells_with_the_same_sign_of_a": "3 of 3", "same_strongest_shell": true, "mean_change_in_the_largest_principal_value_percent": 0}, "r²SCAN": {"overlap_of_the_atoms'_spins": 0.96, "shells_with_the_same_sign_of_a": "3 of 3", "same_strongest_shell": true, "mean_change_in_the_largest_principal_value_percent": 14}, "PBEsol": {"overlap_of_the_atoms'_spins": 0.87, "shells_with_the_same_sign_of_a": "3 of 3", "same_strongest_shell": true, "mean_change_in_the_largest_principal_value_percent": 15}}, "host_crystal": {"space_group": "P6_3/m", "primitive_cell_Å": ["0.0000 0.0000 -2.9061", "3.8027 -6.5865 0.0000", "-7.6055 0.0000 0.0000"], "supercell_matrix": [[0, 2, 1], [0, 1, -1], [-4, -1, 0]], "nearest_image_Å": 13.2}, "run_times": ["a rough start in PBEsol or PBEsol+U, an HSE06 relaxation, and the couplings in HSE06 and then in the three other methods, in VASP (169 atoms): 6,162 s on 16 vCPUs (AMD EPYC)."]}